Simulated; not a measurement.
{"formula": "NiMnSe2", "space_group": "P-3m1", "property": "magnetic ground state among collinear orders", "method": {"name": "r²SCAN", "program": "dft", "known_error": "On insulators without a U in our tests, it told rightly whether a magnet has a net moment or is an antiferromagnet in 124 of 135, missed measured ordered moments by 0.4 μB on average, and gave an order to 9 of 22 that really have none. Its competing phases and elements may have used one too. Put on one zero, their energies agreed within 0.13 meV per atom in nine of ten, but about one magnetic run in fifty ended in another state."}, "notes": ["The moments are spins alone, and a site's is that within a sphere whose radius is about 0.4 of its atom's shortest bond.", "r²SCAN's large moments can open a gap in a chalcogenide or pnictide of Fe, Co or Ni that is really a metal, as FeSe is, though a real gap may also be over twice as wide."], "caution": "Some of these results are doubtful; see the notes after them.", "structure": {"cell": {"a": 3.727, "c": 5.924}, "sites": [["Ni", "1a", 0, 0, 0], ["Mn", "1b", 0, 0, 0.5], ["Se", "2d", "1/3", "2/3", 0.2335]], "relaxed_in": "r²SCAN", "starting_structure": "a calculated one from the Alexandria database"}, "values": {"magnetic_order": "ferrimagnetic", "kind_of_order_is_decided_in_this_method": true, "net_moment_μB_per_formula_unit": 3.0, "magnetisation_T": 0.49, "site_moments_μB": {"Ni": -1.22, "Mn": 4.23, "Se": -0.08}, "list_of_orders": [{"order": "parallel spins on Mn with Ni opposed", "energy_meV_per_magnetic_atom": 0}, {"order": "spins opposed in 1/3 of the Mn–Mn pairs at 3.73 Å, none at 5.92 Å and 2/3 at 6.46 Å", "energy_meV_per_magnetic_atom": 45}, {"order": "spins opposed in none of the Mn–Mn pairs at 3.73 Å, all at 5.92 Å and none at 6.46 Å", "energy_meV_per_magnetic_atom": 97}, {"order": "spins opposed in 2/3 of the Mn–Mn pairs at 3.73 Å, all at 5.92 Å and 1/3 at 6.46 Å", "energy_meV_per_magnetic_atom": 102}]}, "ground_state": {"method": "r²SCAN", "program": "dft", "energy_above_hull_meV_per_atom": 12}, "notes_on_the_results": {"notes": ["By their coarse meshes of k-points, the list's energies can be several meV off.", "Spins are opposed in all of the Mn–Ni pairs at 2.96 Å and in none of the Mn–Mn pairs at 3.73 Å.", "This is the lowest state found from 14 collinear starts. The list's distances and energies, per Ni or Mn atom, are from rougher runs with fewer k-points, on the structure relaxed from parallel spins. With the two compared states relaxed and with the full k-points, the best other state of short period whose large spins aren't parallel lies 94 meV per Ni or Mn atom higher. An order that turns over less often, as with two layers up and two down, lies closer to parallel spins, at +41 meV per Ni or Mn atom with the full k-points, but isn't counted as the best other state. The list leaves out further states, from +109 up."]}}